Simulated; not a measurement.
{"formula": "Fr2TlAsCl6", "space_group": "Fm-3m", "property": "refractive index and optical absorption", "method": {"name": "r²SCAN+rVV10 by independent particles, moved to HSE06's gap, without excitons, local fields, phonons or spin–orbit coupling", "program": "dft", "known_error": "In our tests on 54 crystals with direct gaps over 1.2 eV, it missed the refractive index measured below the gap by 3% on average, while Abbe numbers were about a quarter too high, and absorption near the edge was often only half the measured."}, "notes": ["The onsets share the error of HSE06's gap. In our tests on ten halides of Tl or Pb, HSE06 without spin–orbit coupling missed the measured gap by 0.3 eV on average, either way.", "In our tests on five halides of Tl or Pb, HSE06's gap with the coupling was 0.4 to 1.0 eV narrower than the measured one.", "The remaining notes are on the crystal's structure and ground state.", "Nearly all the compounds of Fr from which the hull is built are copies of like elements' compounds, so a missing competing phase is likelier than usual.", "Without spin–orbit coupling, the gap in r²SCAN+rVV10 of a halide of Tl or Pb is typically about 10% too narrow.", "With spin–orbit coupling a gap in r²SCAN+rVV10 is usually too narrow, so it needn't be nearer the real one than the gap without."], "caution": "Some of these results are doubtful; see the notes after them.", "structure": {"cell": {"a": 10.913}, "sites": [["Fr", "8c", 0.25, 0.25, 0.25], ["Tl", "4a", 0, 0, 0], ["As", "4b", 0.5, 0.5, 0.5], ["Cl", "24e", 0.2716, 0, 0]], "relaxed_in": "r²SCAN+rVV10", "starting_structure": "a guess, made by putting other elements into another crystal's structure, with its cell estimated from like compounds, by learned potentials and a fit to DFT's volumes"}, "values": {"refractive_index_at_long_wavelengths": 2.18, "electronic_permittivity": 4.74, "refractive_index_at_589_nm": 2.51, "abbe_number": null, "onset_of_direct_absorption_at_1_per_μm_eV": 1.93, "onset_above_band_gap_eV": 0.02, "onset_of_direct_absorption_at_10_per_μm_eV": 2.72, "direct_absorption_at_589_nm_per_μm": 3.4, "efficiency_of_an_ideal_solar_cell_0.5_μm_thick_by_direct_absorption_percent": 23.7}, "ground_state": {"method": "r²SCAN+rVV10", "program": "dft", "energy_above_hull_meV_per_atom": 20, "magnetic_order": "none"}, "notes_on_the_results": {"notes": ["Every transition is moved up by 0.37 eV, which makes the least direct gap 1.91 eV, as in HSE06. That is also its band gap.", "The transition across r²SCAN+rVV10's least direct gap, at Γ, is allowed: its Kane energy 2|p|²/m is 9.86 eV, as a mean over polarisations. That is summed over the 3 transitions within about 0.03 eV of the lowest.", "Up to 9 eV, the mean ε₂, smoothed by 0.1 eV, has peaks of 4.5 at 3.4 eV, 3.6 at 5.7 eV, 1.8 at 7.5 eV and 2.4 at 8.2 eV.", "Light of 589 nm lies above the direct gap, so the index there is the real part of a complex one, which we haven't tested and which can change fast with the wavelength. The index rises by 0.0629 from 656 to 486 nm, for an Abbe number of 23.9, which doesn't count, since the crystal absorbs at or near those wavelengths.", "Sunlight (AM1.5G) offers 16.8 mA/cm² above the band gap of 1.91 eV, of which a film 500 nm thick on a mirror, with no reflection at its front, absorbs 16.1. With only the radiative loss of a perfect absorber with that gap, a film's efficiency would be 23.7%.", "Spin–orbit coupling, which is left out, narrows the least direct gap by 0.51 eV, and may move the onsets by as much. The absorption at 589 nm could then be much stronger. A solar cell's efficiency could be far from this one."]}, "run_times": {"this_property": ["HSE06 single point with band energies (10 atoms, 3×3×3 k-mesh, bands at 1 k-point): 22 s on 16 vCPUs (Intel Xeon).", "r²SCAN+rVV10 single point with independent-particle optics, 2 runs (10 atoms, 4×4×4 k-mesh): 34 s (1 k-point for the optics, 20 empty bands) and 3.6 min (57 empty bands, k·p interpolation between the k-points) on 4 vCPUs (Intel Xeon).", "Together these used 22 vCPU-minutes."]}}